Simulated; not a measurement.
{"formula": "BaHfS3", "space_group": "Pnma", "property": "band gap under pressure", "method": {"name": "r²SCAN, from cells of slightly less and more volume with the shape and atoms relaxed, at 0 K", "program": "dft", "known_error": "In our tests of r²SCAN on nine mostly stiff crystals without moments, the gap's dE/d ln V was on average 1.0 eV from the measured one and its dE/dP 7 meV per GPa, though a soft crystal's error per GPa can be many times that."}, "notes": ["The slopes leave out spin–orbit coupling, which can change them.", "The remaining notes are on the crystal's structure and ground state.", "A crystal with this formula and space group has been made, but this one began from another, predicted structure, and needn't have the same arrangement of atoms.", "The gap in r²SCAN is typically 20 to 30% too narrow, by our tests."], "values": {"gap_slope_with_pressure_meV_per_GPa": -48.0, "gap_slope_with_log_volume_eV": 2.58, "least_direct_gap_slope_with_log_volume_eV": 2.58, "hydrostatic_bulk_modulus_GPa": 53.8}, "structure": {"cell": {"a": 8.785, "b": 3.864, "c": 14.423}, "sites": [["Ba", "4c", 0.0638, 0.25, 0.1751], ["Hf", "4c", 0.3364, 0.25, 0.9418], ["S", "4c", 0.2185, 0.25, 0.7897], ["S", "4c", 0.3269, 0.25, 0.5049], ["S", "4c", 0.4793, 0.25, 0.1022]], "relaxed_in": "r²SCAN", "starting_structure": "a calculated one from the Materials Project"}, "ground_state": {"method": "r²SCAN", "program": "dft", "energy_above_hull_meV_per_atom": 0, "band_gap_eV": 1.18, "band_gap_with_spin_orbit_eV": 1.17, "magnetic_order": "none"}, "notes_on_the_results": {"notes": ["With 2% less and more volume (steps of 0.02 in ln V), and the shape and atoms relaxed, the pressure changes by +1.13 and −1.02 GPa, which is a bulk modulus of 53.8 GPa. Each 1% of volume changes a by 0.54%, b by 0.23% and c by 0.23%.", "The r²SCAN gap changes by −50 meV when squeezed and by +53 meV when stretched, so dE/d ln V is 2.58 eV and dE/dP is −48.0 meV per GPa.", "The gap stays direct, so the least direct gap has nearly the same slope."]}, "run_times": {"this_property": ["r²SCAN relaxation in a fixed cell, 6 runs (20 atoms, 84 k-points): from 18 s (3 steps) to 38 s (5 steps) on 16 vCPUs (AMD EPYC), summing to 2.6 min.", "r²SCAN single point with band energies, 3 runs (20 atoms, 20 k-points, bands at 46 k-points): 11 to 12 s each on 16 vCPUs (AMD EPYC), summing to 34 s.", "Together these used 51 vCPU-minutes."]}}